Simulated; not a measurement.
{"material": "amorphous Si₈₀Zr₂₀ oxide", "nominal_atomic_percent": {"O": 66.67, "Si": 26.67, "Zr": 6.67}, "how_its_cells_were_made": "The learned potential PET-MAD-S 1.6 cooled 6 melts of about 102 atoms (starting temperature 4100 to 4500 K) at 90 to 99 K/ps, with its pressure corrected to DFT's, to 45% of their starting temperature, and then to 300 K in a few ps. VASP, in r²SCAN+rVV10 without spin, then relaxed each glass's atoms and volume at 0 K. Springs kept the hot anions from pairing. So fast a quench leaves more disorder than a real glass has, and the composition may really crystallise or unmix.", "cell": "Number 6 of 6. One cell's values scatter about the glass's.", "atoms_in_the_cell": {"O": 68, "Si": 27, "Zr": 7}, "structure": {"method": "A learned potential's quench, last relaxed in r²SCAN+rVV10 by our DFT code.", "cubic_cell_side_angstrom": 11.459, "positions_angstrom": {"O": [[6.46, 6.28, 1.55], [5.85, 11.22, 11.02], [2.03, 10.34, 4.79], [4.62, 8.96, 10.63], [2.85, 6.93, 10.42], [1.37, 4.02, 5.61], [1.93, 0.9, 3.34], [0.88, 0.43, 8.52], [5.45, 3.76, 8.1], [8.79, 6.74, 6.07], [7.59, 2.35, 7.85], [3.48, 0.87, 10.87], [0.35, 0.31, 0.82], [9.14, 3.67, 9.42], [0.67, 7.4, 0.32], [10.34, 10.25, 8.45], [3.61, 2.98, 6.39], [3.35, 8.41, 5.94], [9.76, 4.0, 0.43], [9.33, 0.98, 5.04], [11.04, 10.6, 3.34], [10.41, 9.48, 11.38], [3.62, 10.87, 6.87], [3.26, 3.45, 2.23], [8.46, 9.7, 1.83], [1.5, 9.68, 10.7], [9.32, 0.51, 11.37], [10.88, 2.81, 4.23], [4.84, 6.72, 3.65], [7.46, 4.88, 10.98], [2.0, 5.14, 0.74], [0.71, 5.55, 9.89], [8.09, 11.39, 8.49], [7.37, 9.3, 10.28], [9.15, 4.19, 6.8], [10.69, 5.35, 5.02], [0.01, 2.29, 10.13], [8.59, 9.39, 6.26], [5.52, 10.1, 8.55], [11.08, 11.03, 6.28], [9.66, 1.45, 2.43], [1.03, 4.7, 3.15], [4.1, 7.37, 1.2], [8.01, 8.23, 4.0], [4.24, 5.53, 6.62], [6.01, 8.73, 2.37], [7.01, 10.7, 3.71], [6.14, 1.56, 4.51], [1.38, 2.97, 7.99], [2.85, 10.34, 2.04], [5.79, 3.63, 2.93], [11.3, 7.98, 9.4], [9.62, 6.1, 10.1], [1.42, 9.56, 7.32], [5.06, 4.32, 0.51], [8.14, 3.17, 4.01], [5.13, 1.8, 1.17], [5.9, 2.17, 10.13], [0.82, 2.85, 1.37], [5.25, 1.17, 7.85], [1.49, 1.42, 5.94], [6.44, 7.83, 6.08], [10.26, 1.98, 7.79], [6.0, 3.94, 5.52], [6.12, 10.95, 6.08], [5.45, 6.48, 10.57], [4.39, 11.15, 4.02], [10.79, 6.04, 7.65]], "Si": [[9.03, 3.08, 7.96], [0.3, 1.95, 8.61], [9.37, 2.12, 3.89], [10.96, 6.4, 9.22], [9.02, 4.7, 10.67], [2.61, 9.79, 6.24], [5.13, 11.11, 7.38], [9.86, 5.6, 6.39], [5.06, 1.17, 11.13], [5.35, 7.27, 2.23], [4.78, 3.29, 1.72], [4.81, 4.04, 6.65], [7.4, 9.31, 2.95], [5.87, 9.86, 10.12], [7.97, 8.05, 5.61], [6.14, 5.47, 0.17], [2.86, 11.06, 3.49], [2.01, 2.82, 6.49], [4.24, 7.45, 11.04], [0.28, 10.62, 7.72], [1.57, 6.22, 11.1], [5.87, 11.45, 4.54], [0.27, 4.24, 4.48], [6.52, 3.09, 4.25], [6.1, 2.35, 8.54], [1.78, 4.01, 1.87], [0.24, 8.66, 10.83]], "Zr": [[10.66, 2.2, 0.45], [2.14, 11.16, 0.36], [0.31, 0.57, 4.55], [10.1, 10.82, 1.66], [8.95, 10.51, 10.06], [9.04, 11.18, 6.79], [4.72, 7.09, 5.56]]}}, "density": {"method": "The volume that VASP's r²SCAN+rVV10 gave after the learned potential's quench.", "known_error": "It was 4% from the measured density (root mean square) in 45 oxide glasses and dense films.", "g_per_cm3": 2.74}, "thermal_conductivity": {"method": "Calculated by the harmonic theory of Allen and Feldman, in r²SCAN+rVV10 without spin, by our plane-wave PAW DFT code. That relaxed the cell's atoms again at its volume, to 0.003 eV/Å, and found its force constants by perturbation theory, at 500 eV and Γ. They were interpolated to 4×4×4 wavevectors, with the long-ranged forces of the Born charges. A mode's diffusivity sums its couplings to the others by the heat flux, and we gave that sum's delta function a Gaussian's standard deviation of 1.4 meV, which is four spacings of the lower half of the modes. The modes have Bose–Einstein statistics, and the structure is frozen at every temperature. Anharmonicity, the long free paths of sound waves, any electrons' heat and a film's interfaces are left out.", "known_error": "It usually reads low, and it failed its check on films. For about 55 bulk oxide glasses at room temperature, it gave a median 0.8 of the measured value, and 0.65 to 1.1 for eight in ten. About a quarter of those were measured as diffusivities, which we multiplied by our own heat capacities. For 19 oxide and nitride films the median was 0.8 too, but that range was 0.5 to 1.6, and it predicted the changes between one laboratory's films no better than assuming none. In–Zn and In–Ga–Zn oxides read 0.45 to 0.75, and no oxide of Hf or Zr could be checked. Other temperatures are nearly unchecked, and the cold values can be much lower still, as Si₃N₄'s was at 100 K.", "at_300_k_w_per_m_k": 0.779, "along_x_y_and_z_at_300_k_w_per_m_k": [0.832, 0.706, 0.797], "by_temperature_w_per_m_k": {"100 K": 0.414, "150 K": 0.556, "200 K": 0.654, "250 K": 0.725, "300 K": 0.779, "400 K": 0.853, "500 K": 0.899, "600 K": 0.93}}, "dielectric_response": {"method": "Perturbation theory in r²SCAN+rVV10 by our DFT code, on a shifted 2×2×2 mesh, with the ions' part from the harmonic modes at Γ. One soft mode can dominate that part in a cell.", "known_error": "These weren't themselves checked against measurements. In 356 oxide cells both constants were a median 2% above those of a method in VASP, whose static constant erred by about 25% against measured oxides. That one was 1.6 to 1.8 times too high for five of nine films with much La or Zr, and only 0.4 to 0.6 of the four highest measured constants, those of Nb₂O₅, SrTa₂O₆, LaLuO₃ and a bismuth borate.", "electronic_dielectric_constant": 2.5, "static_dielectric_constant": 5.65, "mean_born_charges_e": {"O": -1.78, "Si": 3.35, "Zr": 4.37}}, "run_times": ["r²SCAN+rVV10 relaxation, perturbation theory with a field and Allen–Feldman sums in our DFT code (102 atoms): 457 s on 16 vCPUs (AMD EPYC)."]}